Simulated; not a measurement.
{"formula": "ScHfRuRh", "space_group": "F-43m", "property": "orbital make-up of the electronic states", "method": {"name": "r²SCAN, with Löwdin's projections of the states", "program": "our DFT code", "known_error": "In our tests on 61 crystals, our DFT code and VASP agreed within 0.05 eV on a centre and 1 point on a share nine times in ten, but another choice of orbitals often changes a share by 10 to 60% of itself, and typically moves a centre by 0.1 eV, or by 0.3 for an early metal's d and 0.7 for a metal's p."}, "notes": ["Our DFT code projects the states on free atoms' orbitals, made orthogonal by Löwdin's method, and our own script averages over energy, so counts and shares are approximate.", "A shell's centre is the mean energy of the middle 80% of its filled states, over all its element's atoms, and its marks are the means around their 10% and 90% points. Its count includes its share of the bonds, so a formally empty shell has one too.", "Energies are from the Fermi level, and states are counted down to −12 eV, or −17 for Sc 3d and Hf 5d. A shell may have gaps between its marks, so its centre is a mean and needn't be a level. Weight in a distant band can pull a mark far out, and the centre too.", "Densities of states are of both spins, and are converged to about 5%, except beside narrow peaks and in dips. Those at the Fermi level are averaged over about 0.1 eV, so beside a steep edge they take in its tail.", "The rest of the states lies in shells that aren't named, such as most elements' outer s, or in no orbital, as between the atoms. Most metals' empty p shells aren't projected on, so their neighbours' counts and shares take in part of that weight.", "The d shell of Sc is wide enough to take in part of the neighbours' states, so its weight in the filled states and at the Fermi level can be too high.", "These states are calculated without spin–orbit coupling, which would split Hf 5d."], "values": {"filled_shells": {"Sc 3d": {"electrons_per_atom": 1.8, "centre_eV": -2.79, "lower_mark_eV": -4.6, "upper_mark_eV": -1.0}, "Hf 5d": {"electrons_per_atom": 2.8, "centre_eV": -3.06, "lower_mark_eV": -4.5, "upper_mark_eV": -1.1}, "Ru 4d": {"electrons_per_atom": 7.5, "centre_eV": -2.59, "lower_mark_eV": -4.3, "upper_mark_eV": -1.6}, "Rh 4d": {"electrons_per_atom": 8.3, "centre_eV": -3.35, "lower_mark_eV": -4.5, "upper_mark_eV": -1.8}}, "states_at_the_fermi_level_per_eV_per_atom": 0.26, "mean_states_per_eV_per_atom_in_ranges_from_the_fermi_level": {"−1.5 to 0 eV": 0.36, "−0.3 to 0 eV": 0.21, "0 to 0.3 eV": 0.36, "0 to 1.5 eV": 0.77}, "shares_at_the_fermi_level_percent": {"Hf 5d": 24, "Rh 4d": 23, "Ru 4d": 20, "Sc 3d": 16, "the rest": 16}, "states_at_the_fermi_level_per_eV_per_atom_of_its_element": {"Sc 3d": 0.17, "Hf 5d": 0.25, "Ru 4d": 0.21, "Rh 4d": 0.25}}, "structure": {"cell": {"a": 6.438}, "sites": [["Sc", "4a", 0, 0, 0], ["Hf", "4b", 0.5, 0.5, 0.5], ["Ru", "4c", 0.25, 0.25, 0.25], ["Rh", "4d", 0.75, 0.75, 0.75]], "relaxed_in": "r²SCAN", "starting_structure": "a calculated one from the Alexandria database"}, "ground_state": {"method": "r²SCAN", "program": "our DFT code", "energy_above_hull_meV_per_atom": 43, "magnetic_order": "none"}, "notes_on_the_results": {"notes": ["Within 1.5 eV of the Fermi level the density of states, per eV and atom and averaged over about 0.1 eV, is highest (1.10) at +1.40 eV. Within 1.5 eV of the Fermi level it is lowest (0.16) at −0.30 eV."]}, "run_times": {"this_property": ["Our DFT code, r²SCAN single point with density of states (4 atoms, 10×10×10 k-mesh, 18×18×18 k-mesh for the density of states): 49 s on 4 vCPUs (Intel Xeon)."]}}